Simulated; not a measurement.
{"formula": "Ba2Bi2Si4O13", "space_group": "C2/c", "property": "band gap under pressure", "method": {"name": "r²SCAN, from cells of slightly less and more volume with the shape and atoms relaxed, at 0 K", "program": "dft", "known_error": "In our tests of r²SCAN on nine mostly stiff crystals without moments, the gap's dE/d ln V was on average 1.0 eV from the measured one and its dE/dP 7 meV per GPa, though a soft crystal's error per GPa can be many times that."}, "notes": ["The slopes leave out spin–orbit coupling, which can change them.", "The remaining notes are on the crystal's structure and ground state.", "With spin–orbit coupling a gap in r²SCAN is usually too narrow, so it needn't be nearer the real one than the gap without."], "caution": "The crystal's structure or ground state is in some doubt; see the notes after the results.", "structure": {"cell": {"a": 13.244, "b": 5.481, "c": 17.111, "beta": 102.69}, "sites": [["Ba", "8f", 0.1763, 0.0057, 0.3273], ["Bi", "8f", 0.1205, 0.0425, 0.0777], ["Si", "8f", 0.061, 0.4435, 0.6793], ["Si", "8f", 0.1318, 0.4673, 0.4516], ["O", "4e", 0, 0.6308, 0.25], ["O", "8f", 0.0248, 0.391, 0.9044], ["O", "8f", 0.1052, 0.2819, 0.1897], ["O", "8f", 0.1083, 0.1783, 0.4555], ["O", "8f", 0.152, 0.2449, 0.6844], ["O", "8f", 0.1694, 0.4073, 0.0381], ["O", "8f", 0.2124, 0.4946, 0.8915]], "relaxed_in": "r²SCAN", "starting_structure": "a guess, made by putting other elements into another crystal's structure, and relaxing or resizing it with learned potentials"}, "values": {"gap_slope_with_pressure_meV_per_GPa": 34.2, "gap_slope_with_log_volume_eV": -2.18, "least_direct_gap_slope_with_log_volume_eV": -1.34, "hydrostatic_bulk_modulus_GPa": 63.6}, "ground_state": {"method": "r²SCAN", "program": "dft", "energy_above_hull_meV_per_atom": 0, "band_gap_eV": 4.47, "band_gap_with_spin_orbit_eV": 3.93, "magnetic_order": "none"}, "notes_on_the_results": {"notes": ["With 2% less and more volume (steps of 0.02 in ln V), and the shape and atoms relaxed, the pressure changes by +1.35 and −1.20 GPa, which is a bulk modulus of 63.6 GPa. Each 1% of volume changes a by 0.46%, b by 0.40% and c by 0.11%, and the angles too.", "The r²SCAN gap changes by +44 meV when squeezed and by −43 meV when stretched, so dE/d ln V is −2.18 eV and dE/dP is 34.2 meV per GPa.", "The least direct gap changes by +26 meV when squeezed and by −28 meV when stretched, so its dE/d ln V is −1.34 eV and its dE/dP is 21.1 meV per GPa.", "The remaining notes are on the crystal's structure and ground state.", "The ground state's band edges weren't searched for again with spin–orbit coupling, so its gap with that may be too wide.", "Without spin–orbit coupling, a wide gap in r²SCAN of an oxide of Bi is typically within about 10% of the measured edge of absorption."]}, "run_times": {"this_property": ["r²SCAN relaxation in a fixed cell, 7 runs (42 atoms, 80 k-points): from 30 s (4 steps) to 2.8 min (7 steps) on 16 vCPUs, summing to 9.6 min.", "r²SCAN single point with band energies, 3 runs (42 atoms): from 11 s (25 k-points, bands at 35 k-points) to 30 s (25 k-points, bands at 29 k-points) on 16 vCPUs, summing to 60 s.", "Together these used 2.8 vCPU-hours."]}}